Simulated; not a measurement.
{"material": "amorphous GeO₂ on SiGe", "family": "amorphous insulators on silicon, germanium and other cubic channels", "design": {"channel": "SiGe", "host": "Ge", "guest": null, "share": 0.4, "nitrogen": 0}, "what": "one periodic stack of amorphous GeO₂ and SiGe(001), with two interfaces", "formula": "Ge88O104Si44", "method": "A stack is periodic, with two abrupt interfaces on SiGe(001), and has no native oxide, interlayer, hydrogen or fixed charge. The insulator has just enough extra anions to take the electrons of the faces' cut bonds. The channel is an unstrained, ordered cell of eight atoms, and not a random alloy. The insulator was melted and quenched between the faces by the learned potential PET-MAD, with every mass set to 25 u, under restraints that keep the channel whole, its back bonds free of anions, the anions apart and the film unpolarised. Then r²SCAN relaxed it for up to about eight steps at one k-point, with the channel's inner planes held, and lined up the two sides by the potentials at their atoms. The insulator's edges are medians over 6 cells of the glass alone, which PET-MAD quenched and r²SCAN relaxed. They are from PBE0 with 1/ε∞ of exact exchange, in one snapshot of PET-MAD's zero-point and 300 K vibrations. The channel's edges are HSE06's at r²SCAN's lattice, with the valence edge raised as spin–orbit coupling raises r²SCAN's. The code is our DFT code, but for the channel's lattice and spin–orbit shift and the glass's ε∞, which are VASP's.", "check_against_measurements": {"summary": "This method failed its check, against internal photoemission from one group on 12 channels and photoemission from seven groups on silicon. Between channels, a change in the insulator's conduction edge over the channel's valence edge was 0.68 eV off (root mean square), where 0.5 was allowed and predicting no change gives 0.70. A change of insulator was 0.69 eV off for electrons, against 0.64, and 0.87 for holes, against 0.92. Without silica, both were about twice as far off as predicting no change. Against internal photoemission, the conduction edges of insulators other than silica lay 0.5 eV too low on silicon, on average, and 0.5 eV too high on germanium. Barriers for holes were 0.7 eV too high on average, and Al₂O₃'s and HfO₂'s on silicon 0.9 to 2.3 eV too high. Nine of the alloy channels weren't compared, SiGe among them. The channel's gap, which the barrier for electrons subtracts, is unchecked, as are the density, the permittivity and the bonds.", "properties": {}}, "caveats": ["The potential feels no long-range field, and it sets where the ions near the interface end up, and so the interface's dipole. Melting eight pairs again in r²SCAN moved their mean barriers by up to 0.7 eV, and the standard errors leave that out.", "A stack has a gap if r²SCAN gives it over 0.3 eV at its one k-point. The others are averaged in, and the mean is unsound if they are the majority.", "By our own rule, a cell is partly crystallised if its cations' strongest Bragg peak is over half a perfect crystal's. Glassy ones have 0.15 to 0.4 of it, and some lie between.", "The hybrid's gaps of these glasses can miss those of real films by about 2 eV either way. Silica's is 9.9 eV against a measured 8.9 (Afanas'ev and Stesmans, 2000)."], "this_stack": {"electron_barrier_ev": null, "hole_barrier_ev": null, "r2scan_gap_at_one_k_point_ev": 0.058}, "mean_of_all_stacks": {"electron_barrier_ev": null, "hole_barrier_ev": null, "percent_with_a_gap": 40.0}, "partly_crystallised": false, "strongest_bragg_peak_of_the_cations": 0.218, "mean_atom_of_the_channel_faces": {"bonds_to_insulator_anions": 2.125, "bonds_to_insulator_cations": 0.0, "bonds_along_the_face": 0.0, "share_with_under_four_bonds": 0.0}, "largest_force_left_ev_angstrom": 0.067, "quench_ps": 13.8, "structure_from_learned_potential": {"lattice_angstrom": [[11.106, 0.0, 0.0], [0.0, 11.106, 0.0], [0.0, 0.0, 34.547]], "sites_fractional": [["Si", 0.0186, 0.0362, 0.4053], ["Ge", 0.2387, 0.2273, 0.3957], ["Si", 0.0327, 0.5111, 0.3984], ["Ge", 0.2259, 0.7335, 0.4014], ["Si", 0.5211, 0.0138, 0.4071], ["Ge", 0.7107, 0.2418, 0.406], ["Si", 0.5206, 0.5999, 0.426], ["Ge", 0.7606, 0.7182, 0.4043], ["Si", 0.1282, 0.3723, 0.3582], ["Ge", 0.3882, 0.1119, 0.3611], ["Si", 0.1101, 0.8806, 0.3643], ["Ge", 0.3943, 0.625, 0.3676], ["Si", 0.599, 0.3858, 0.3648], ["Ge", 0.8734, 0.1365, 0.3654], ["Si", 0.6306, 0.8709, 0.3679], ["Ge", 0.8884, 0.6131, 0.3592], ["Si", 0.9992, 0.25, 0.3213], ["Ge", 0.2455, 0.9958, 0.3227], ["Si", 0.0021, 0.7515, 0.3215], ["Ge", 0.2579, 0.504, 0.323], ["Si", 0.5043, 0.2498, 0.322], ["Ge", 0.7493, 0.0009, 0.3248], ["Si", 0.508, 0.753, 0.3242], ["Ge", 0.7418, 0.4924, 0.3232], ["Si", 0.1223, 0.125, 0.2813], ["Ge", 0.3778, 0.375, 0.2813], ["Si", 0.1223, 0.625, 0.2813], ["Ge", 0.3778, 0.875, 0.2813], ["Si", 0.6223, 0.125, 0.2813], ["Ge", 0.8778, 0.375, 0.2813], ["Si", 0.6223, 0.625, 0.2813], ["Ge", 0.8778, 0.875, 0.2813], ["Si", 0.0027, 0.0, 0.2411], ["Ge", 0.2472, 0.25, 0.2411], ["Si", 0.0027, 0.5, 0.2411], ["Ge", 0.2472, 0.75, 0.2411], ["Si", 0.5027, 0.0, 0.2411], ["Ge", 0.7472, 0.25, 0.2411], ["Si", 0.5027, 0.5, 0.2411], ["Ge", 0.7472, 0.75, 0.2411], ["Si", 0.1223, 0.375, 0.2009], ["Ge", 0.3778, 0.125, 0.2009], ["Si", 0.1223, 0.875, 0.2009], ["Ge", 0.3778, 0.625, 0.2009], ["Si", 0.6223, 0.375, 0.2009], ["Ge", 0.8778, 0.125, 0.2009], ["Si", 0.6223, 0.875, 0.2009], ["Ge", 0.8778, 0.625, 0.2009], ["Si", 0.0027, 0.25, 0.1607], ["Ge", 0.2472, 0.0, 0.1607], ["Si", 0.0027, 0.75, 0.1607], ["Ge", 0.2472, 0.5, 0.1607], ["Si", 0.5027, 0.25, 0.1607], ["Ge", 0.7472, 0.0, 0.1607], ["Si", 0.5027, 0.75, 0.1607], ["Ge", 0.7472, 0.5, 0.1607], ["Si", 0.1223, 0.125, 0.1206], ["Ge", 0.3778, 0.375, 0.1206], ["Si", 0.1223, 0.625, 0.1206], ["Ge", 0.3778, 0.875, 0.1206], ["Si", 0.6223, 0.125, 0.1206], ["Ge", 0.8778, 0.375, 0.1206], ["Si", 0.6223, 0.625, 0.1206], ["Ge", 0.8778, 0.875, 0.1206], ["Si", 0.0068, 0.0019, 0.0813], ["Ge", 0.2459, 0.2472, 0.0811], ["Si", 0.006, 0.4995, 0.0829], ["Ge", 0.2543, 0.7426, 0.0805], ["Si", 0.5044, 0.0003, 0.0798], ["Ge", 0.7524, 0.2441, 0.0795], ["Si", 0.5063, 0.5039, 0.0787], ["Ge", 0.7445, 0.749, 0.0801], ["Si", 0.1111, 0.3659, 0.0439], ["Ge", 0.3784, 0.1258, 0.041], ["Si", 0.1268, 0.8707, 0.0445], ["Ge", 0.3893, 0.6351, 0.0359], ["Si", 0.63, 0.3743, 0.0403], ["Ge", 0.8998, 0.1336, 0.0391], ["Si", 0.6211, 0.8741, 0.0387], ["Ge", 0.8899, 0.6305, 0.0443], ["Si", 0.9829, 0.2722, 0.9872], ["Ge", 0.2624, 0.9764, 0.0032], ["Si", 0.9944, 0.7682, 0.0037], ["Ge", 0.253, 0.4849, 0.0077], ["Si", 0.4744, 0.2801, 0.0051], ["Ge", 0.784, 0.9757, 0.0064], ["Si", 0.4855, 0.7849, 0.992], ["Ge", 0.79, 0.4827, 0.006], ["O", 0.1269, 0.3411, 0.7611], ["O", 0.2171, 0.6105, 0.8875], ["O", 0.8192, 0.0559, 0.5906], ["O", 0.5474, 0.742, 0.9517], ["O", 0.1291, 0.1253, 0.4166], ["O", 0.3732, 0.8745, 0.9834], ["O", 0.7448, 0.5526, 0.9616], ["O", 0.0693, 0.7056, 0.9678], ["O", 0.8205, 0.4558, 0.8891], ["O", 0.8918, 0.5034, 0.6642], ["O", 0.1799, 0.8764, 0.7489], ["Ge", 0.4097, 0.6284, 0.7042], ["Ge", 0.9483, 0.3606, 0.6523], ["O", 0.0613, 0.2208, 0.8289], ["O", 0.6164, 0.1463, 0.632], ["Ge", 0.9072, 0.7118, 0.4917], ["O", 0.3838, 0.1034, 0.6011], ["Ge", 0.7529, 0.217, 0.785], ["O", 0.8313, 0.282, 0.6307], ["O", 0.8307, 0.7174, 0.6087], ["O", 0.716, 0.3029, 0.8259], ["O", 0.1675, 0.0183, 0.9641], ["O", 0.148, 0.389, 0.4936], ["Ge", 0.5011, 0.001, 0.8735], ["O", 0.6893, 0.6362, 0.6727], ["Ge", 0.6727, 0.5756, 0.7184], ["O", 0.1973, 0.7736, 0.8228], ["Ge", 0.7314, 0.0731, 0.5475], ["Ge", 0.2432, 0.0378, 0.6106], ["O", 0.627, 0.205, 0.755], ["O", 0.7834, 0.0687, 0.801], ["O", 0.7578, 0.2784, 0.4538], ["Ge", 0.9069, 0.9755, 0.7959], ["Ge", 0.271, 0.2952, 0.4841], ["O", 0.1194, 0.2688, 0.9679], ["O", 0.6166, 0.1161, 0.4199], ["O", 0.7198, 0.2248, 0.5366], ["O", 0.3003, 0.5891, 0.7392], ["O", 0.7647, 0.7277, 0.9066], ["O", 0.7737, 0.6294, 0.7535], ["Ge", 0.6567, 0.2178, 0.8634], ["Ge", 0.5276, 0.0437, 0.6059], ["O", 0.7191, 0.525, 0.5951], ["O", 0.5882, 0.0198, 0.5601], ["O", 0.0736, 0.393, 0.6239], ["O", 0.9583, 0.0201, 0.7474], ["O", 0.0134, 0.9775, 0.8318], ["O", 0.7945, 0.6611, 0.5229], ["O", 0.8994, 0.2133, 0.9536], ["O", 0.983, 0.8401, 0.5089], ["O", 0.1604, 0.2599, 0.5615], ["Ge", 0.0083, 0.4503, 0.4835], ["O", 0.5355, 0.6367, 0.7354], ["O", 0.0202, 0.6037, 0.4937], ["O", 0.1995, 0.5049, 0.9574], ["Ge", 0.4983, 0.7757, 0.8209], ["Ge", 0.4585, 0.7214, 0.5504], ["O", 0.4708, 0.4932, 0.4532], ["O", 0.1741, 0.0032, 0.5667], ["Ge", 0.9317, 0.9808, 0.4941], ["Ge", 0.1291, 0.083, 0.8379], ["O", 0.669, 0.4195, 0.722], ["O", 0.4365, 0.5772, 0.5324], ["Ge", 0.3687, 0.3688, 0.6687], ["O", 0.8376, 0.7531, 0.4484], ["Ge", 0.7517, 0.3311, 0.5008], ["Ge", 0.1049, 0.9813, 0.9197], ["O", 0.464, 0.2736, 0.6961], ["O", 0.6173, 0.9286, 0.8991], ["O", 0.1637, 0.1528, 0.635], ["Ge", 0.7736, 0.1368, 0.6316], ["Ge", 0.3855, 0.8214, 0.634], ["O", 0.9809, 0.4558, 0.8237], ["O", 0.9707, 0.4379, 0.4342], ["O", 0.4516, 0.9658, 0.4459], ["O", 0.4364, 0.5102, 0.6721], ["O", 0.5173, 0.2261, 0.9639], ["Ge", 0.9721, 0.4572, 0.8736], ["Ge", 0.3558, 0.5146, 0.7797], ["Ge", 0.8361, 0.0923, 0.9293], ["Ge", 0.7526, 0.7787, 0.7671], ["O", 0.1806, 0.1208, 0.7205], ["O", 0.6047, 0.748, 0.5668], ["Ge", 0.612, 0.7734, 0.9055], ["O", 0.8084, 0.0733, 0.6772], ["O", 0.887, 0.8579, 0.9906], ["Ge", 0.1307, 0.2717, 0.7153], ["Ge", 0.548, 0.3271, 0.7353], ["O", 0.3704, 0.3779, 0.9965], ["Ge", 0.2547, 0.6371, 0.8386], ["O", 0.2619, 0.7911, 0.449], ["O", 0.5662, 0.1055, 0.8423], ["O", 0.3751, 0.7572, 0.68], ["O", 0.7778, 0.1528, 0.8873], ["Ge", 0.2677, 0.8829, 0.7918], ["O", 0.4202, 0.8889, 0.8505], ["Ge", 0.7899, 0.5882, 0.6366], ["O", 0.9495, 0.9938, 0.4443], ["Ge", 0.8137, 0.5858, 0.9185], ["O", 0.166, 0.0842, 0.8868], ["Ge", 0.1064, 0.9838, 0.7223], ["O", 0.1423, 0.8351, 0.9042], ["O", 0.6633, 0.5929, 0.417], ["O", 0.2319, 0.3674, 0.6935], ["O", 0.5504, 0.6998, 0.8662], ["Ge", 0.8699, 0.9588, 0.7034], ["O", 0.7802, 0.987, 0.5085], ["O", 0.3957, 0.3397, 0.5119], ["O", 0.4078, 0.8312, 0.5172], ["O", 0.9482, 0.9868, 0.9189], ["O", 0.3173, 0.3177, 0.9135], ["O", 0.3093, 0.2969, 0.4357], ["O", 0.5106, 0.7262, 0.4501], ["O", 0.015, 0.9178, 0.6859], ["O", 0.3697, 0.7322, 0.5929], ["Ge", 0.4473, 0.2332, 0.9185], ["Ge", 0.4036, 0.8296, 0.4665], ["Ge", 0.0134, 0.3267, 0.7951], ["O", 0.3297, 0.3454, 0.6206], ["O", 0.2328, 0.5, 0.8128], ["O", 0.2561, 0.9129, 0.6401], ["O", 0.9797, 0.6037, 0.9027], ["O", 0.9903, 0.2768, 0.6932], ["O", 0.4093, 0.6277, 0.8173], ["O", 0.2481, 0.0326, 0.809], ["O", 0.5155, 0.9108, 0.6335], ["O", 0.0776, 0.3689, 0.8957], ["Ge", 0.1426, 0.1242, 0.5358], ["O", 0.1259, 0.612, 0.415], ["Ge", 0.4893, 0.462, 0.5026], ["O", 0.7594, 0.8687, 0.7239], ["O", 0.8949, 0.388, 0.5121], ["Ge", 0.1841, 0.2912, 0.6098], ["O", 0.9235, 0.4067, 0.9901], ["O", 0.9965, 0.1022, 0.5187], ["Ge", 0.1138, 0.6887, 0.9188], ["O", 0.4101, 0.8331, 0.7796], ["O", 0.64, 0.8061, 0.8007], ["O", 0.6425, 0.4414, 0.511], ["O", 0.5591, 0.3052, 0.8912], ["Ge", 0.1829, 0.3654, 0.9333], ["O", 0.2415, 0.1449, 0.4975], ["O", 0.8861, 0.2831, 0.7686], ["O", 0.4527, 0.394, 0.7718], ["O", 0.7314, 0.0287, 0.9609], ["O", 0.8803, 0.8224, 0.7932], ["Ge", 0.7378, 0.6648, 0.569], ["O", 0.4159, 0.0832, 0.907]]}, "structure_after_r2scan": {"lattice_angstrom": [[11.106, 0.0, 0.0], [0.0, 11.106, 0.0], [0.0, 0.0, 34.547]], "sites_fractional": [["Si", 0.0143, 0.0368, 0.4009], ["Ge", 0.2338, 0.2274, 0.393], ["Si", 0.0294, 0.5145, 0.3953], ["Ge", 0.219, 0.7396, 0.3976], ["Si", 0.5187, 0.0163, 0.4038], ["Ge", 0.709, 0.2428, 0.4015], ["Si", 0.5107, 0.6048, 0.4213], ["Ge", 0.7524, 0.7213, 0.401], ["Si", 0.1257, 0.3732, 0.357], ["Ge", 0.3839, 0.1137, 0.3595], ["Si", 0.1053, 0.8822, 0.3614], ["Ge", 0.3856, 0.6322, 0.3653], ["Si", 0.5939, 0.3868, 0.3634], ["Ge", 0.8699, 0.1396, 0.3629], ["Si", 0.6279, 0.8727, 0.3662], ["Ge", 0.8823, 0.6148, 0.3576], ["Si", 0.9987, 0.2506, 0.32], ["Ge", 0.244, 0.995, 0.3212], ["Si", 0.9992, 0.75, 0.3201], ["Ge", 0.2566, 0.5039, 0.3221], ["Si", 0.503, 0.2488, 0.3209], ["Ge", 0.7484, 0.0005, 0.3233], ["Si", 0.5064, 0.7538, 0.3229], ["Ge", 0.7387, 0.4899, 0.3221], ["Si", 0.1223, 0.125, 0.2813], ["Ge", 0.3778, 0.375, 0.2813], ["Si", 0.1223, 0.625, 0.2813], ["Ge", 0.3778, 0.875, 0.2813], ["Si", 0.6223, 0.125, 0.2813], ["Ge", 0.8778, 0.375, 0.2813], ["Si", 0.6223, 0.625, 0.2813], ["Ge", 0.8778, 0.875, 0.2813], ["Si", 0.0027, 0.0, 0.2411], ["Ge", 0.2472, 0.25, 0.2411], ["Si", 0.0027, 0.5, 0.2411], ["Ge", 0.2472, 0.75, 0.2411], ["Si", 0.5027, 0.0, 0.2411], ["Ge", 0.7472, 0.25, 0.2411], ["Si", 0.5027, 0.5, 0.2411], ["Ge", 0.7472, 0.75, 0.2411], ["Si", 0.1223, 0.375, 0.2009], ["Ge", 0.3778, 0.125, 0.2009], ["Si", 0.1223, 0.875, 0.2009], ["Ge", 0.3778, 0.625, 0.2009], ["Si", 0.6223, 0.375, 0.2009], ["Ge", 0.8778, 0.125, 0.2009], ["Si", 0.6223, 0.875, 0.2009], ["Ge", 0.8778, 0.625, 0.2009], ["Si", 0.0027, 0.25, 0.1607], ["Ge", 0.2472, 0.0, 0.1607], ["Si", 0.0027, 0.75, 0.1607], ["Ge", 0.2472, 0.5, 0.1607], ["Si", 0.5027, 0.25, 0.1607], ["Ge", 0.7472, 0.0, 0.1607], ["Si", 0.5027, 0.75, 0.1607], ["Ge", 0.7472, 0.5, 0.1607], ["Si", 0.1223, 0.125, 0.1206], ["Ge", 0.3778, 0.375, 0.1206], ["Si", 0.1223, 0.625, 0.1206], ["Ge", 0.3778, 0.875, 0.1206], ["Si", 0.6223, 0.125, 0.1206], ["Ge", 0.8778, 0.375, 0.1206], ["Si", 0.6223, 0.625, 0.1206], ["Ge", 0.8778, 0.875, 0.1206], ["Si", 0.0037, 0.0036, 0.0808], ["Ge", 0.2429, 0.2503, 0.0806], ["Si", 0.003, 0.5016, 0.0831], ["Ge", 0.2496, 0.7474, 0.0808], ["Si", 0.5005, 0.0023, 0.0788], ["Ge", 0.7498, 0.2453, 0.0794], ["Si", 0.5057, 0.5028, 0.0788], ["Ge", 0.7406, 0.7503, 0.0798], ["Si", 0.1059, 0.3701, 0.0425], ["Ge", 0.3705, 0.1268, 0.0389], ["Si", 0.1203, 0.8709, 0.0428], ["Ge", 0.3861, 0.6376, 0.0374], ["Si", 0.624, 0.3721, 0.0388], ["Ge", 0.8942, 0.134, 0.0382], ["Si", 0.6157, 0.8743, 0.0369], ["Ge", 0.8811, 0.625, 0.0441], ["Si", 0.9954, 0.2708, 0.9887], ["Ge", 0.2581, 0.9734, 0.0011], ["Si", 0.98, 0.7664, 0.0045], ["Ge", 0.2519, 0.4905, 0.0088], ["Si", 0.4634, 0.2842, 0.0033], ["Ge", 0.777, 0.9792, 0.0053], ["Si", 0.4771, 0.7789, 0.9931], ["Ge", 0.7877, 0.4733, 0.0043], ["O", 0.101, 0.3334, 0.7584], ["O", 0.1833, 0.5879, 0.88], ["O", 0.7917, 0.0514, 0.5848], ["O", 0.5265, 0.7151, 0.9531], ["O", 0.124, 0.1248, 0.4137], ["O", 0.3702, 0.8719, 0.9815], ["O", 0.7401, 0.559, 0.9625], ["O", 0.0389, 0.6935, 0.9685], ["O", 0.8059, 0.4464, 0.8889], ["O", 0.8631, 0.4984, 0.6576], ["O", 0.1572, 0.8613, 0.7388], ["Ge", 0.3857, 0.6299, 0.6981], ["Ge", 0.9212, 0.355, 0.6482], ["O", 0.0701, 0.2175, 0.829], ["O", 0.5878, 0.1502, 0.6227], ["Ge", 0.9008, 0.7153, 0.4881], ["O", 0.3538, 0.0987, 0.5903], ["Ge", 0.7314, 0.2103, 0.7848], ["O", 0.8081, 0.2745, 0.6254], ["O", 0.8149, 0.7139, 0.6031], ["O", 0.7125, 0.2934, 0.827], ["O", 0.1773, 0.0159, 0.9586], ["O", 0.1483, 0.3997, 0.4904], ["Ge", 0.4947, 0.0015, 0.8757], ["O", 0.6647, 0.6366, 0.6655], ["Ge", 0.6504, 0.5764, 0.7116], ["O", 0.1661, 0.7664, 0.8172], ["Ge", 0.7121, 0.0769, 0.5404], ["Ge", 0.2162, 0.0303, 0.6027], ["O", 0.6065, 0.2167, 0.7541], ["O", 0.7436, 0.0531, 0.7903], ["O", 0.7663, 0.2746, 0.449], ["Ge", 0.8748, 0.97, 0.7918], ["Ge", 0.2665, 0.2992, 0.4811], ["O", 0.1364, 0.2918, 0.9692], ["O", 0.6146, 0.1185, 0.4162], ["O", 0.7138, 0.23, 0.5314], ["O", 0.2771, 0.5959, 0.7333], ["O", 0.7271, 0.7043, 0.8986], ["O", 0.7524, 0.6278, 0.7462], ["Ge", 0.6717, 0.2172, 0.8693], ["Ge", 0.5009, 0.0484, 0.5957], ["O", 0.692, 0.5292, 0.588], ["O", 0.5637, 0.0315, 0.5498], ["O", 0.0476, 0.3849, 0.6201], ["O", 0.931, 0.0098, 0.7432], ["O", 0.9694, 0.989, 0.83], ["O", 0.7893, 0.6548, 0.518], ["O", 0.9603, 0.1734, 0.9543], ["O", 0.9668, 0.8474, 0.5061], ["O", 0.1356, 0.2622, 0.5571], ["Ge", 0.0063, 0.4568, 0.4806], ["O", 0.5135, 0.6372, 0.728], ["O", 0.017, 0.6108, 0.4905], ["O", 0.1906, 0.5261, 0.9504], ["Ge", 0.4683, 0.779, 0.8196], ["Ge", 0.4503, 0.722, 0.544], ["O", 0.4592, 0.4971, 0.4482], ["O", 0.1436, 0.0025, 0.5589], ["Ge", 0.9156, 0.9845, 0.4879], ["Ge", 0.1062, 0.0666, 0.8349], ["O", 0.6443, 0.4204, 0.7132], ["O", 0.4373, 0.5761, 0.5274], ["Ge", 0.34, 0.3642, 0.6662], ["O", 0.8301, 0.7563, 0.4452], ["Ge", 0.7517, 0.3328, 0.4951], ["Ge", 0.108, 0.9528, 0.9184], ["O", 0.4409, 0.2739, 0.693], ["O", 0.5799, 0.9136, 0.9075], ["O", 0.1383, 0.1423, 0.6288], ["Ge", 0.7443, 0.1318, 0.6257], ["Ge", 0.369, 0.8194, 0.6263], ["O", 0.9643, 0.4431, 0.8244], ["O", 0.9667, 0.4442, 0.4318], ["O", 0.4475, 0.9714, 0.4428], ["O", 0.4019, 0.5087, 0.6664], ["O", 0.503, 0.225, 0.9622], ["Ge", 0.9587, 0.4494, 0.8749], ["Ge", 0.3315, 0.5211, 0.7743], ["Ge", 0.8594, 0.0846, 0.9298], ["Ge", 0.7234, 0.7726, 0.7637], ["O", 0.1475, 0.1135, 0.7144], ["O", 0.5979, 0.7592, 0.5571], ["Ge", 0.5785, 0.7569, 0.9067], ["O", 0.7691, 0.0634, 0.6712], ["O", 0.879, 0.8606, 0.9896], ["Ge", 0.0994, 0.2653, 0.7131], ["Ge", 0.5269, 0.3315, 0.7314], ["O", 0.3657, 0.3879, 0.9915], ["Ge", 0.2226, 0.6285, 0.8339], ["O", 0.2524, 0.8019, 0.4446], ["O", 0.5975, 0.0908, 0.8508], ["O", 0.3644, 0.7597, 0.6727], ["O", 0.8062, 0.1726, 0.8909], ["Ge", 0.2348, 0.8689, 0.784], ["O", 0.4159, 0.9157, 0.8424], ["Ge", 0.7651, 0.5862, 0.6299], ["O", 0.9407, 0.9888, 0.4385], ["Ge", 0.7986, 0.5796, 0.9175], ["O", 0.1664, 0.0386, 0.8797], ["Ge", 0.0757, 0.975, 0.7173], ["O", 0.1534, 0.8025, 0.9096], ["O", 0.6545, 0.5966, 0.4133], ["O", 0.2014, 0.358, 0.6897], ["O", 0.4984, 0.7059, 0.8666], ["Ge", 0.836, 0.9547, 0.6992], ["O", 0.7633, 0.9924, 0.5014], ["O", 0.3948, 0.3396, 0.5077], ["O", 0.394, 0.8322, 0.5126], ["O", 0.9507, 0.964, 0.914], ["O", 0.3182, 0.338, 0.9082], ["O", 0.3053, 0.2973, 0.433], ["O", 0.5015, 0.7304, 0.4462], ["O", 0.9806, 0.9177, 0.6801], ["O", 0.3631, 0.7229, 0.5868], ["Ge", 0.4413, 0.2438, 0.9164], ["Ge", 0.3953, 0.835, 0.4618], ["Ge", 0.9999, 0.3148, 0.7965], ["O", 0.3046, 0.3358, 0.6179], ["O", 0.203, 0.4994, 0.8038], ["O", 0.2335, 0.9017, 0.63], ["O", 0.9643, 0.5948, 0.9031], ["O", 0.9596, 0.2763, 0.6903], ["O", 0.38, 0.6262, 0.8134], ["O", 0.2002, 0.0178, 0.7974], ["O", 0.494, 0.9142, 0.6228], ["O", 0.0664, 0.3596, 0.8955], ["Ge", 0.1218, 0.1295, 0.5297], ["O", 0.123, 0.6156, 0.4113], ["Ge", 0.4867, 0.462, 0.4966], ["O", 0.7253, 0.8665, 0.721], ["O", 0.8927, 0.3912, 0.5084], ["Ge", 0.1592, 0.2843, 0.6061], ["O", 0.8995, 0.3826, 0.9805], ["O", 0.9788, 0.1121, 0.5098], ["Ge", 0.1115, 0.656, 0.9241], ["O", 0.382, 0.8262, 0.7763], ["O", 0.6118, 0.7811, 0.7982], ["O", 0.6411, 0.4437, 0.502], ["O", 0.5643, 0.3078, 0.8919], ["Ge", 0.182, 0.3751, 0.9297], ["O", 0.23, 0.1505, 0.4943], ["O", 0.8751, 0.2594, 0.7703], ["O", 0.4309, 0.403, 0.7658], ["O", 0.7391, 0.0372, 0.958], ["O", 0.8524, 0.8162, 0.7891], ["Ge", 0.7239, 0.6673, 0.5624], ["O", 0.4007, 0.1, 0.9008]]}, "definitions": "The barrier for holes is the channel's valence edge less the insulator's, and that for electrons is the insulator's conduction edge less the channel's. By our own rule, the glass's valence edge passes over one filled level for every 20 anions, which in oxides usually puts it 0.2 to 0.7 eV under the highest, and with nitrogen can put it further. Its conduction edge passes over up to as many empty levels that are spread over fewer than ten atoms.", "notes_on_the_results": {"why_null": "Most of this design's stacks have no gap, so charge can cross their interfaces and pin the line-up. The mean barriers are left null, as are those of each stack with no gap."}, "run_times": ["r²SCAN and HSE06 on the channel's crystal in our DFT code (8 atoms): 40 s on 16 vCPUs (AMD EPYC).", "melt, quench and vibrations of the glass with PET-MAD, 6 runs (114 atoms): 2,234 to 2,953 s each on 4 vCPUs (AMD EPYC).", "r²SCAN relaxation of the glass in our DFT code, 6 runs (114 atoms): 148 to 634 s each on 16 vCPUs (AMD EPYC, Intel Xeon).", "levels of the glass in our DFT code, once with HSE06 and twice with dielectric-dependent PBE0, 6 runs (114 atoms): 408 to 4,064 s each on 16 vCPUs (AMD EPYC, Intel Xeon).", "melt and quench of the insulator on the channel with PET-MAD, 10 runs (236 atoms): 1,265 to 1,844 s each on 16 vCPUs (AMD EPYC).", "r²SCAN relaxation of the stack in our DFT code, 10 runs (236 atoms): 173 to 905 s each on 16 vCPUs (AMD EPYC, Intel Xeon)."]}